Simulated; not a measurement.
{"material": "amorphous Zr₅₀Ti₃₉Nb₁₁ oxide", "nominal_atomic_percent": {"Nb": 3.6, "O": 67.27, "Ti": 12.77, "Zr": 16.37}, "how_its_cells_were_made": "The learned potential PET-MAD-S 1.6 cooled 6 melts of about 101 atoms (starting temperature 3400 to 3800 K) at 75 to 84 K/ps, with its pressure corrected to DFT's, to 45% of their starting temperature, and then to 300 K in a few ps. VASP, in r²SCAN+rVV10 without spin, then relaxed each glass's atoms and volume at 0 K. Springs kept the hot anions from pairing. So fast a quench leaves more disorder than a real glass has, and the composition may really crystallise or unmix.", "cell": "Number 1 of 6. One cell's values scatter about the glass's.", "atoms_in_the_cell": {"Nb": 4, "O": 68, "Ti": 13, "Zr": 16}, "structure": {"method": "A learned potential's quench, last relaxed in r²SCAN+rVV10 by our DFT code.", "cubic_cell_side_angstrom": 10.811, "positions_angstrom": {"Nb": [[5.97, 1.33, 0.45], [2.4, 9.85, 3.88], [2.76, 2.94, 0.88], [2.7, 4.6, 5.2]], "O": [[10.13, 10.13, 8.42], [1.09, 5.17, 4.45], [9.5, 8.05, 2.31], [7.26, 5.73, 9.79], [9.37, 5.46, 7.01], [1.23, 8.42, 4.45], [3.35, 9.66, 2.3], [10.24, 1.79, 3.4], [2.51, 8.03, 9.72], [0.0, 0.02, 5.5], [5.33, 6.91, 3.76], [8.81, 10.47, 2.58], [8.75, 9.27, 5.44], [4.52, 5.45, 5.94], [3.15, 0.69, 4.48], [8.24, 7.73, 7.96], [6.35, 5.36, 1.63], [3.29, 7.45, 7.06], [4.68, 9.49, 8.23], [2.68, 5.14, 9.34], [10.2, 10.03, 0.4], [6.88, 2.07, 2.39], [10.14, 3.33, 5.51], [10.58, 1.62, 10.31], [2.4, 5.04, 7.05], [2.5, 2.87, 5.81], [5.17, 2.79, 5.17], [9.43, 2.87, 1.27], [8.0, 1.19, 4.75], [0.69, 1.86, 7.55], [6.24, 1.82, 9.16], [4.44, 2.11, 1.29], [8.71, 3.0, 9.28], [8.84, 1.36, 7.12], [3.99, 8.83, 4.59], [1.61, 1.77, 1.71], [7.0, 6.35, 5.62], [6.74, 8.43, 10.15], [3.85, 4.59, 3.69], [7.2, 10.37, 8.26], [6.71, 3.22, 0.27], [5.47, 0.54, 6.5], [0.72, 10.3, 2.88], [4.19, 7.19, 1.53], [7.41, 3.75, 7.14], [6.33, 10.05, 4.16], [5.58, 6.98, 7.82], [9.61, 5.26, 10.72], [9.25, 7.72, 10.63], [3.55, 4.74, 1.21], [0.91, 7.2, 0.79], [2.69, 2.5, 9.93], [0.16, 7.42, 8.62], [7.83, 0.39, 0.01], [3.64, 1.62, 7.72], [4.68, 6.4, 10.02], [6.57, 8.71, 6.35], [2.22, 9.95, 6.62], [1.7, 10.21, 8.96], [4.76, 0.25, 10.26], [6.17, 10.48, 1.68], [7.79, 4.18, 4.09], [9.66, 7.07, 4.89], [6.79, 7.93, 1.7], [1.14, 4.21, 0.58], [0.22, 4.07, 8.74], [9.53, 5.31, 2.53], [4.9, 4.2, 8.22]], "Ti": [[6.2, 6.76, 0.14], [2.94, 8.95, 8.06], [6.46, 8.53, 8.35], [4.73, 5.69, 2.48], [8.27, 7.53, 6.11], [5.03, 0.61, 8.46], [0.74, 0.03, 7.36], [7.25, 0.44, 3.16], [4.04, 1.56, 5.79], [10.46, 3.53, 10.59], [4.01, 5.81, 8.11], [9.85, 1.53, 5.05], [10.04, 6.65, 1.23]], "Zr": [[9.86, 5.14, 4.5], [6.38, 4.34, 5.57], [10.23, 9.04, 3.99], [5.15, 8.83, 2.75], [7.35, 10.67, 6.19], [2.71, 6.33, 0.11], [5.01, 7.47, 5.76], [2.17, 3.27, 8.13], [7.83, 3.84, 2.0], [8.94, 0.8, 9.19], [8.18, 9.23, 0.9], [9.56, 3.41, 7.44], [10.57, 0.93, 1.57], [6.68, 3.85, 9.12], [9.43, 6.32, 8.91], [0.51, 8.85, 9.95]]}}, "density": {"method": "The volume that VASP's r²SCAN+rVV10 gave after the learned potential's quench.", "known_error": "It was 4% from the measured density (root mean square) in 45 oxide glasses and dense films.", "g_per_cm3": 4.65}, "thermal_conductivity": {"method": "Calculated by the harmonic theory of Allen and Feldman, in r²SCAN+rVV10 without spin, by our plane-wave PAW DFT code. That relaxed the cell's atoms again at its volume, to 0.003 eV/Å, and found its force constants by perturbation theory, at 500 eV and Γ. They were interpolated to 4×4×4 wavevectors, with the long-ranged forces of the Born charges. A mode's diffusivity sums its couplings to the others by the heat flux, and we gave that sum's delta function a Gaussian's standard deviation of 1.2 meV, which is four spacings of the lower half of the modes. The modes have Bose–Einstein statistics, and the structure is frozen at every temperature. Anharmonicity, the long free paths of sound waves, any electrons' heat and a film's interfaces are left out.", "known_error": "It usually reads low, and it failed its check on films. For about 55 bulk oxide glasses at room temperature, it gave a median 0.8 of the measured value, and 0.65 to 1.1 for eight in ten. About a quarter of those were measured as diffusivities, which we multiplied by our own heat capacities. For 19 oxide and nitride films the median was 0.8 too, but that range was 0.5 to 1.6, and it predicted the changes between one laboratory's films no better than assuming none. In–Zn and In–Ga–Zn oxides read 0.45 to 0.75, and no oxide of Hf or Zr could be checked. Other temperatures are nearly unchecked, and the cold values can be much lower still, as Si₃N₄'s was at 100 K.", "cautions": ["Some of these results are doubtful; see the notes after them."], "at_300_k_w_per_m_k": 1.04, "along_x_y_and_z_at_300_k_w_per_m_k": [0.991, 1.04, 1.09], "by_temperature_w_per_m_k": {"100 K": 0.491, "150 K": 0.701, "200 K": 0.853, "250 K": 0.962, "300 K": 1.04, "400 K": 1.14, "500 K": 1.19, "600 K": 1.23}, "notes_on_the_results": {"cautions": ["In this cell, some interpolated modes away from Γ are imaginary, and are left out."]}}, "dielectric_response": {"method": "Perturbation theory in r²SCAN+rVV10 by our DFT code, on a shifted 2×2×2 mesh, with the ions' part from the harmonic modes at Γ. One soft mode can dominate that part in a cell.", "known_error": "These weren't themselves checked against measurements. In 356 oxide cells both constants were a median 2% above those of a method in VASP, whose static constant erred by about 25% against measured oxides. That one was 1.6 to 1.8 times too high for five of nine films with much La or Zr, and only 0.4 to 0.6 of the four highest measured constants, those of Nb₂O₅, SrTa₂O₆, LaLuO₃ and a bismuth borate.", "electronic_dielectric_constant": 4.88, "static_dielectric_constant": 25.7, "mean_born_charges_e": {"Nb": 6.14, "O": -2.56, "Ti": 4.88, "Zr": 5.39}}, "run_times": ["r²SCAN+rVV10 relaxation, perturbation theory with a field and Allen–Feldman sums in our DFT code (101 atoms): 582 s on 16 vCPUs (AMD EPYC)."]}